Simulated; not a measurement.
{"formula": "NaNO2", "space_group": "Imm2", "property": "the optical frequencies, with the atoms that move in each", "method": {"name": "lattice dynamics at Γ, starting from the crystal as relaxed in LDA", "program": "our DFT code", "run_in": "LDA", "as_run": ["Our DFT code calculated the vibrations at Γ by perturbation theory in LDA, for the relaxed crystal."], "in_general": "The harmonic frequencies at the zone centre of the primitive cell are calculated in the ground state's own method and magnetic order, for a metal or an insulator. They leave out the longitudinal shift, anharmonicity and the rest of the zone, so they can't show that a crystal is stable. Against 15 or more crystals' measurements, r²SCAN's and HSE06's highest frequency was typically 2 or 3% off, more if soft. Our DFT code gives the force constants, or VASP the forces on displaced atoms, from which our own scripts take them. The scripts impose the crystal's symmetry and the acoustic sum rule, and find the modes."}, "notes": ["Our DFT code calculated the vibrations at Γ by perturbation theory in LDA, for the relaxed crystal."], "values": {"lowest_optical_vibration_at_Γ_in_cm⁻¹": 148, "highest_vibration_at_Γ_without_the_longitudinal_shift_in_cm⁻¹": 1368}, "structure": {"cell": {"a": 3.384, "b": 5.308, "c": 5.373}, "sites": [["Na", "2a", 0, 0, 0], ["N", "2a", 0, 0, 0.4609], ["O", "4d", 0, 0.1977, 0.5866]], "relaxed_in": "LDA", "starting_structure": "a measured one from the Crystallography Open Database"}, "notes_on_the_results": {"notes": ["Optical vibrations at Γ in cm⁻¹, each with the element that has the largest share of its kinetic energy: 148 (100% O), 167 (72% O), 178 (60% Na), 226 (53% Na), 234 (67% Na), 262 (47% N), 841 (81% O), 1276 (63% N), 1368 (52% N). In a polar crystal these are the transverse frequencies.", "Each element's frequency in cm⁻¹, if one of its atoms moved in every primitive cell, all in step, with the other atoms held, as a root mean square over sites and directions: Na 175, N 855 and O 603. That leaves out the forces between an atom and its own copies, the nearest 3.4 Å away, so an atom that moved alone could be far faster. The root mean square of all the frequencies at Γ, with the three acoustic ones as zero, is 610 cm⁻¹."]}, "run_times": {"this_calculation": ["Our DFT code, LDA DFPT Γ-point phonons with their ground state (4 atoms, 320 k-points): 13 s on 4 vCPUs (AMD EPYC)."]}}